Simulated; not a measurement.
{"formula": "C9H9NO3", "space_group": "P-1", "property": "orbital make-up of the electronic states", "method": {"name": "r²SCAN+rVV10, with Löwdin's projections of the states", "program": "our DFT code", "known_error": "In our tests on 61 crystals, our DFT code and VASP agreed within 0.05 eV on a centre and 1 point on a share nine times in ten, but another choice of orbitals often changes a share by 10 to 60% of itself, and typically moves a centre by 0.1 eV, or by 0.3 for an early metal's d and 0.7 for a metal's p."}, "notes": ["Our DFT code projects the states on free atoms' orbitals, made orthogonal by Löwdin's method, and our own script averages over energy, so counts and shares are approximate.", "A shell's centre is the mean energy of the middle 80% of its filled states, over all its element's atoms, and its marks are the means around their 10% and 90% points. Its count includes its share of the bonds, so a formally empty shell has one too.", "What a shell has below the lowest energy that is counted, as in the 2s bands of N, O and F, is left out, so its count can be short.", "Energies are from the valence-band top, and states are counted down to −12 eV. A shell may have gaps between its marks, so its centre is a mean and needn't be a level. Weight in a distant band can pull a mark far out, and the centre too.", "The shares of the highest filled and the lowest empty state are means over any states that are degenerate with them. Those within 0.3 eV can differ, since a flatter band nearby can outweigh that state.", "The rest of the states lies in shells that aren't named, such as most elements' outer s, or in no orbital, as between the atoms."], "caution": "The crystal's structure or ground state is in some doubt; see the notes after the results.", "values": {"filled_shells": {"C 2p": {"electrons_per_atom": 2.8, "centre_eV": -4.98, "lower_mark_eV": -9.2, "upper_mark_eV": -1.2}, "H 1s": {"electrons_per_atom": 0.7, "centre_eV": -5.81, "lower_mark_eV": -9.6, "upper_mark_eV": -3.1}, "O 2p": {"electrons_per_atom": 4.3, "centre_eV": -3.92, "lower_mark_eV": -8.4, "upper_mark_eV": -1.3}, "N 2p": {"electrons_per_atom": 1.9, "centre_eV": -7.93, "lower_mark_eV": -8.6, "upper_mark_eV": -6.6}}, "shares_within_0.3_eV_of_the_valence_band_top_percent": {"C 2p": 69, "O 2p": 26, "H 1s": 2, "N 2p": 1, "the rest": 1}, "shares_within_0.3_eV_of_the_conduction_band_bottom_percent": {"C 2p": 44, "O 2p": 34, "N 2p": 19, "H 1s": 1, "the rest": 2}, "shares_of_the_highest_filled_state_percent": {"C 2p": 66, "O 2p": 29, "H 1s": 3, "N 2p": 1, "the rest": 1}, "shares_of_the_lowest_empty_state_percent": {"C 2p": 44, "O 2p": 35, "N 2p": 18, "H 1s": 1, "the rest": 2}}, "structure": {"cell": {"a": 5.546, "b": 8.226, "c": 9.309, "alpha": 105.48, "beta": 90.8, "gamma": 98.91}, "sites": [["C", "2i", 0.0114, 0.3532, 0.1948], ["C", "2i", 0.0716, 0.1879, 0.9429], ["C", "2i", 0.1371, 0.7611, 0.109], ["C", "2i", 0.1406, 0.2466, 0.0961], ["C", "2i", 0.1814, 0.0188, 0.697], ["C", "2i", 0.1939, 0.5967, 0.8591], ["C", "2i", 0.214, 0.0783, 0.8471], ["C", "2i", 0.2661, 0.4286, 0.618], ["C", "2i", 0.2673, 0.6558, 0.0118], ["H", "2i", 0.0428, 0.0448, 0.6275], ["H", "2i", 0.0714, 0.397, 0.3118], ["H", "2i", 0.0798, 0.3572, 0.5986], ["H", "2i", 0.1979, 0.8055, 0.2261], ["H", "2i", 0.2831, 0.5347, 0.5667], ["H", "2i", 0.2987, 0.2071, 0.1381], ["H", "2i", 0.3618, 0.0383, 0.8998], ["H", "2i", 0.3947, 0.3436, 0.5724], ["H", "2i", 0.4256, 0.6153, 0.0522], ["O", "2i", 0.2811, 0.848, 0.4794], ["O", "2i", 0.3312, 0.4921, 0.7745], ["O", "2i", 0.5035, 0.1372, 0.3195], ["N", "2i", 0.3293, 0.9052, 0.6167]], "relaxed_in": "r²SCAN+rVV10", "starting_structure": "a measured one from the Crystallography Open Database"}, "ground_state": {"method": "r²SCAN+rVV10", "program": "our DFT code", "energy_above_hull_meV_per_atom": 374, "magnetic_order": "none"}, "notes_on_the_results": {"notes": ["The remaining notes are on the crystal's structure and ground state.", "Its volume ends 5% smaller than in the measured structure from which it began. The calculation leaves out thermal and zero-point expansion.", "In our tests on crystals of molecules, so narrow a gap in r²SCAN+rVV10 was typically 25 to 40% narrower than HSE06's, which may itself be too narrow."]}, "run_times": {"this_property": ["Our DFT code, r²SCAN+rVV10 single point with density of states (44 atoms, 60 k-points, 490-point k-mesh for the density of states): 77 s on 16 vCPUs (AMD EPYC)."]}}